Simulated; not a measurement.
{"formula": "Tl3La2BiSe6", "space_group": "C2/m", "property": "refractive index and optical absorption", "method": {"name": "r²SCAN+rVV10 by independent particles, moved to HSE06's gap, without excitons, local fields, phonons or spin–orbit coupling", "program": "dft", "known_error": "In our tests on 54 crystals with direct gaps over 1.2 eV, it missed the refractive index measured below the gap by 3% on average, while Abbe numbers were about a quarter too high, and absorption near the edge was often only half the measured."}, "notes": ["If p, d or f levels of Tl and Bi form a band edge, spin–orbit coupling mixes them, which can brighten a weak or forbidden transition, though not one that parity forbids, and can shrink the spread between polarisations. r²SCAN+rVV10 misplaces the f levels of La, so the transitions from or to them are unreliable.", "The onsets share the error of HSE06's gap. In our tests on 56 compounds of Tl, Pb or Bi, HSE06 without spin–orbit coupling missed the measured gap by 0.5 eV on average, and was usually too wide.", "Coordinates of k are in the reciprocal axes of the conventional cell.", "The remaining notes are on the crystal's structure and ground state.", "Without spin–orbit coupling, the gap in r²SCAN+rVV10 of a compound of Pb, Bi or Po can be far wider than the real one, as it is in PbTe and Bi₂Te₃.", "With spin–orbit coupling a gap in r²SCAN+rVV10 is usually too narrow, so it needn't be nearer the real one than the gap without."], "caution": "Some of these results are doubtful; see the notes after them.", "structure": {"cell": {"a": 7.516, "b": 13.02, "c": 7.997, "beta": 108.29}, "sites": [["Tl", "2a", 0, 0, 0], ["Tl", "4g", 0, 0.3312, 0], ["La", "4h", 0, 0.1664, 0.5], ["Bi", "2d", 0, 0.5, 0.5], ["Se", "4i", 0.2442, 0, 0.7183], ["Se", "8j", 0.2361, 0.3356, 0.715]], "relaxed_in": "r²SCAN+rVV10", "starting_structure": "a calculated one from the Alexandria database"}, "values": {"refractive_index_at_long_wavelengths": 3.01, "electronic_permittivity": 9.07, "refractive_index_at_589_nm": 3.57, "refractive_index_at_589_nm_by_polarisation": {"along b": 3.52, "at 42° from a": 3.54, "at 24° from c": 3.64}, "birefringence_at_long_wavelengths": 0.025, "birefringence_at_589_nm": 0.121, "abbe_number": null, "onset_of_direct_absorption_at_1_per_μm_eV": 2.3, "onset_above_band_gap_eV": 0.89, "onset_of_direct_absorption_at_10_per_μm_eV": 2.54, "direct_absorption_at_589_nm_per_μm": 0, "efficiency_of_an_ideal_solar_cell_0.5_μm_thick_by_direct_absorption_percent": 9.7}, "ground_state": {"method": "r²SCAN+rVV10", "program": "dft", "energy_above_hull_meV_per_atom": 5, "magnetic_order": "none"}, "notes_on_the_results": {"notes": ["Every transition is moved up by 0.28 eV, which makes the least direct gap 2.12 eV, as in HSE06. The band gap in HSE06 is 1.41 eV, and without phonons nothing is absorbed between the two.", "The transition across r²SCAN+rVV10's least direct gap, at the zone-boundary point k = (0, 1, 0), is weak: its Kane energy 2|p|²/m is 0.89 eV, as a mean over polarisations. The first transition at that point whose mean Kane energy is 1 eV or more lies 0.20 eV higher.", "Some polarisation reaches 1 per μm at 2.21 eV, and at 2.37 eV all of them do, a spread of 0.16 eV. The first polarisation lies at 6° from c and the last along b, 90° apart.", "Up to 9 eV, the mean ε₂, smoothed by 0.1 eV, has a peak of 15 at 3.7 eV.", "The mean index rises by 0.7167 from 656 to 486 nm, for an Abbe number of 3.6, which doesn't count, since the crystal absorbs at or near those wavelengths.", "Sunlight (AM1.5G) offers 32.5 mA/cm² above the band gap of 1.41 eV, of which a film 500 nm thick on a mirror, with no reflection at its front, absorbs 9.7 by direct transitions. With only the radiative loss of a perfect absorber with that gap, a film's efficiency would be 9.7%. With so indirect a gap a real film also absorbs with a phonon's help, as silicon does, and could be far more efficient.", "Spin–orbit coupling, which is left out, narrows the least direct gap by 0.48 eV, and may move the onsets by as much. The absorption at 589 nm could then be much stronger. A solar cell's efficiency could be far from this one."]}, "run_times": {"this_property": ["HSE06 single point with band energies (12 atoms, 36 k-points, bands at 3 k-points): 68 s on 16 vCPUs (Intel Xeon).", "r²SCAN+rVV10 single point with independent-particle optics (12 atoms, 45 k-points, 175 bands, k·p interpolation between the k-points): 58 s on 4 vCPUs (AMD EPYC).", "r²SCAN+rVV10 single point with independent-particle optics (12 atoms, 45 k-points, 1 k-point for the optics, 48 empty bands): 21 s on 4 vCPUs (AMD EPYC).", "Together these used 23 vCPU-minutes."]}}